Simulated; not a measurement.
{"formula": "La2Pt3Ga", "space_group": "Fmmm", "property": "optical response and colour of a metal", "method": {"name": "r²SCAN", "program": "dft", "known_error": "In our tests on 21 metals, its reflectance near 633 nm missed the measured one by 4 percentage points in the median, but by 19 to 28 in copper, TiN and AuAl₂, and in an earlier test by 38 in VN."}, "notes": ["The spectrum is that of independent particles, without local fields or spin–orbit coupling. The free electrons' damping isn't calculated, but taken as 0.1 eV. The transitions between bands are smeared by 0.1 eV, and their lifetimes, which would smooth peaks and dips, are left out.", "A reflectance is a flat surface's at normal incidence, and the colour is that of its mirror reflection in daylight. They and ε are means over polarisations. The film is free-standing and has that mean ε, and the sunlight is AM1.5G. The sphere is far smaller than the wavelength, and a value for a range is a mean over photon energy. The dip is the lowest clear local minimum from 390 to 750 nm, and its place is only rough.", "r²SCAN misplaces the f levels of La, so the transitions from or to them are unreliable.", "The lowest plasmon is taken as the first energy at which ε₁ rises through zero with an ε₂ under 2, or under 5 if that zero is sharp. The strongest peak of energy loss can lie far higher. Over 8 eV ε₁ often grazes zero, so the plasmon can be many eV wide, and another zero could have counted. Its energy hasn't been tested against measurement."], "values": {"unscreened_plasma_energy_of_free_electrons_eV": 2.95, "least_unscreened_plasma_energy_over_polarisations_eV": 2.5, "polarisation_of_plasmon_and_onset": "along a", "lowest_plasmon_eV": 12.18, "interband_onset_eV": null, "reflectance_percent": {"450 nm": 46, "550 nm": 43, "633 nm": 46, "650 nm": 47}, "permittivity_at_633_nm": {"ε1": -0.45, "ε2": 13}, "dip_in_reflectance": {"wavelength_nm": 500, "reflectance_percent": 43}, "interband_ε2": {"0.5 eV": 87, "0.75 eV": 58, "1 eV": 32, "1.25 eV": 22, "1.5 eV": 17, "2 eV": 12, "3 eV": 14, "5 eV": 7.4}, "plasmonic_quality_−ε1/ε2_at_633_nm": 0.04, "colour_CIELAB": {"L*": 72, "a*": 3, "b*": -2, "C*": 3}, "sunlight_absorbed_by_an_opaque_piece_percent": 44, "daylight_through_a_10_nm_film_percent": 34, "width_of_hyperbolic_range_eV": 0.0, "absorption_of_a_small_sphere_in_water_um2_per_um3": {"400 to 700 nm": 16, "700 to 1350 nm": 7.4}, "mean_interband_ε2_from_800_to_2500_nm": 40}, "structure": {"cell": {"a": 7.951, "b": 9.053, "c": 15.186}, "sites": [["La", "8f", 0.25, 0.25, 0.25], ["La", "8g", 0.2443, 0, 0], ["Pt", "8i", 0, 0, 0.1689], ["Pt", "16m", 0, 0.2367, 0.4124], ["Ga", "8i", 0, 0, 0.3319]], "relaxed_in": "r²SCAN", "starting_structure": "a calculated one from the Alexandria database"}, "ground_state": {"method": "r²SCAN", "program": "dft", "energy_above_hull_meV_per_atom": 41, "magnetic_order": "none"}, "notes_on_the_results": {"notes": ["The free electrons' plasma energy is 2.95 eV (3.2 along a, 2.5 along b and 3.1 along c). The plasmon is given for light polarised along a, where the crystal conducts best. That polarisation's ε₁ first rises through zero at 1.68 eV, but with an ε₂ of 10 that is too damped to count as a plasmon. The lowest zero that is sharp, or has little loss, is the plasmon at 12.18 eV.", "Up to 8 eV, the mean ε₂ of the transitions between bands has a local peak of 15 at 2.9 eV. For light polarised along a, the ε₂ of the transitions between bands is already over 1 at 0.3 eV, the lowest energy that is looked at, so no onset is given. A clear window, in which it stays under 1 just above the plasmon, is looked for only where the plasmon lies under 5 eV.", "At 633 nm, by axis, ε is 4.0 + 8.0i along a, −1.8 + 15i along b and −3.5 + 15i along c. Depending on the polarisation, it reflects 32% along a, 51% along b and 54% along c, a contrast of 22 points.", "The absorption of a small sphere of it in water has no strong, clear peak between 0.5 and 5 eV, but rises to 71 μm² per μm³ by 5 eV. The sphere's plasmon needs ε₁ near −3.5 and a small ε₂.", "From 2.80 eV to 3.87 eV, ε₁ is negative for one polarisation and positive for another, and that is the widest of several such stretches. But to count as hyperbolic it has to be larger in size than ε₂ in both, and no such range is 0.05 eV wide. Within that stretch it comes nearest at 3.08 eV, where ε is 4.7 + 14i along a, −1.7 + 14i along b and −2.8 + 13i along c."]}, "run_times": {"this_property": ["r²SCAN single point with independent-particle optics (12 atoms, 243 k-points, 246 bands, k·p interpolation between the k-points): 6.4 min on 4 vCPUs (AMD EPYC)."]}}